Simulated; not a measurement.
{"material": "amorphous SiO₂/largely crystalline HfO₂ with an oxide layer of 75% B and 25% Pm", "family": "dipole layers between amorphous silica and largely crystalline hafnia", "design": {"dopant": "B", "codopant": "Pm", "share": 25}, "added_cations_1e14_per_cm2": {"B": 5.44, "Pm": 1.81}, "method": "Learned potentials made this structure. NEP89 quenched the two films, and PET-MAD relaxed them, and then, with every mass set to 25 u, melted the middle of the stack at 5000 K, held it at 3200 K for 4.5 ps, cooled it to 1400 K in 9 ps and then to 100 K, and relaxed it. r²SCAN in our DFT code at 500 eV (PAW, Γ point, dipole correction) then relaxed it for up to 12 steps, towards 0.12 eV/Å. Atoms tagged 0 stayed where the potentials put them, and those tagged 2 moved as one body. The undoped stacks' and crystalline oxides' values were calculated beforehand in our DFT code, with the same PAW files. A threshold shift is the vacuum step of a blank, which is the same stack with a layer of HfO₂, less this stack's. The learned potential is poor for open 4f shells, so it melted La in place of Pm, and only the DFT relaxation tells the two apart. There Pm is trivalent, with its 4f electrons held in the core, so their levels are left out of the gap.", "check_against_measurements": "This method missed its check: for six elements, differences between mean shifts were 0.32 V off, where 0.25 was allowed and predicting no change gives 0.44. That supports a large change's direction, and not its size. The other quantities are unchecked. No measured shift was compared for B. No measured shift was compared for Pm.", "limits": "There is no silicon channel, gate metal or fixed charge, and the layer was put at the interface by hand. The potentials have no explicit long-range electrostatics. PET-MAD's energies favour large dipoles more than r²SCAN's do, so it probably exaggerates differences between layers. The slab's free faces can set its gap. The melt's height is fixed by an assumed volume for each oxide, which the added thickness mostly repeats.", "note": "This is one small glass. Its step scatters from glass to glass by 0.6 to 1.2 V, depending on the layer, so only the mean of many is a prediction. A state's shares are as our DFT code divides it among the atoms, and another division would give other shares.", "caution": "Some of these results are doubtful; see the notes after them.", "zero_of_the_shifts": "The blank only adds HfO₂ to HfO₂, which should shift nothing, yet its vacuum step lies 0.26 ± 0.05 V from that of the stack with no layer, for an unknown cause. So the zero of these shifts is unsure by about that much, and those from the blank were mostly more negative than the measured ones.", "threshold_shift_of_all_cells_V": {"mean": -0.311, "standard_error": 0.077, "cells": 128, "mean_from_the_stack_with_no_layer": -0.047}, "r2SCAN": {"vacuum_step_hafnia_less_silica_eV": -2.341, "slab_gap_eV": 3.817, "highest_filled_state_shares": {"O": 0.94, "Si": 0.01, "Hf": 0.01, "B": 0.03, "Pm": 0.02}, "lowest_empty_state_shares": {"O": 0.39, "Si": 0.0, "Hf": 0.61, "B": 0.0, "Pm": 0.0}, "threshold_shift_V": 1.065, "largest_force_left_eV_per_angstrom": 0.099, "dopants": {"B": {"effective_coordination_number": 2.9, "oxygen_bond_angstrom": 1.375, "share_of_its_oxygens_on_Si": 0.22, "share_of_its_oxygens_on_Hf": 0.67}, "Pm": {"effective_coordination_number": 3.93, "oxygen_bond_angstrom": 2.315, "share_of_its_oxygens_on_Si": 0.33, "share_of_its_oxygens_on_Hf": 0.33}}, "Si_O_Si_bridges": 42, "oxygens_on_one_Si": 12, "O_O_bonds": 0}, "structure_from_the_learned_potentials": {"cell_angstrom": [10.5, 10.5, 29.0], "elements": "O O O O O O Si O Si Si Si O O O O O Si Si Si O O O O O O Si Si Si O O O Si O O O O Si O O O O Si O O O O Si Si O O Si Si O O Si O O O O O Si Si Si Si O O O Si O O O Si O O Hf O O Hf Hf Hf O O O Hf O O O O Hf O O O Hf O O Hf O O O O Hf O Hf O O Hf O O O O O O Hf Hf Hf O Hf Hf O O O Hf Hf O Hf O O O Hf O Hf O O O O O O O O Hf Hf O O Hf B Pm O O O B B B O O O O O O Pm O B O O B", "tags": "01000110010010111010110110011101111010000110111101110000110000011010101022221112112112212212212122211122122221112211111112221112121121212122221111111111111111111111", "positions_angstrom": [[2.609, 7.785, 8.324], [7.861, 3.277, 11.65], [5.663, 5.964, 8.541], [4.306, 8.141, 6.376], [8.296, 1.01, 6.213], [9.097, 6.334, 14.833], [10.244, 10.455, 12.448], [8.242, 5.737, 7.536], [5.286, 4.387, 8.475], [9.294, 4.124, 11.503], [10.488, 8.053, 6.49], [6.395, 3.799, 7.466], [2.727, 2.394, 11.863], [2.153, 3.563, 5.756], [5.574, 3.598, 9.863], [1.318, 9.877, 9.322], [1.815, 3.783, 11.865], [8.825, 5.439, 6.05], [1.294, 8.265, 9.131], [3.838, 4.085, 7.813], [4.721, 0.966, 10.414], [1.001, 7.449, 13.256], [0.274, 1.742, 6.046], [7.219, 7.922, 11.818], [5.784, 9.659, 12.236], [6.728, 1.001, 6.543], [0.624, 3.317, 6.29], [4.409, 9.374, 13.022], [7.853, 6.735, 9.767], [9.812, 0.324, 10.904], [6.477, 1.127, 8.171], [5.734, 0.205, 9.351], [0.185, 3.668, 12.276], [6.828, 9.759, 10.174], [5.352, 2.744, 12.245], [6.797, 8.0, 7.56], [0.641, 3.501, 9.413], [1.538, 8.068, 5.972], [9.853, 0.628, 8.241], [2.889, 5.972, 6.301], [6.051, 10.086, 6.119], [1.725, 8.299, 12.104], [0.988, 1.951, 9.719], [4.785, 4.361, 5.396], [3.903, 0.481, 13.025], [1.753, 4.297, 10.308], [4.184, 1.635, 11.838], [0.228, 0.54, 9.581], [9.567, 6.902, 5.752], [9.669, 3.947, 9.933], [7.765, 5.419, 14.919], [7.543, 6.427, 11.322], [9.976, 4.324, 5.72], [4.895, 9.647, 8.441], [7.15, 6.618, 8.354], [6.222, 2.207, 5.559], [10.259, 1.18, 13.502], [1.287, 7.684, 10.642], [7.487, 4.775, 5.287], [0.604, 3.731, 7.845], [3.409, 4.463, 6.279], [5.507, 8.925, 7.122], [6.265, 3.812, 5.845], [6.29, 3.741, 11.331], [3.35, 8.449, 12.195], [0.049, 7.833, 8.142], [1.263, 9.866, 12.283], [2.859, 7.511, 6.741], [8.877, 5.662, 11.892], [9.984, 9.557, 6.141], [8.067, 3.84, 14.866], [9.77, 0.587, 6.634], [8.76, 3.701, 21.699], [1.767, 8.952, 21.706], [7.01, 10.365, 22.184], [3.51, 1.306, 23.713], [0.106, 4.96, 19.998], [6.693, 1.131, 18.469], [1.645, 3.484, 19.463], [5.262, 2.453, 23.287], [4.221, 7.103, 19.741], [5.308, 10.028, 17.921], [3.515, 8.997, 23.664], [10.424, 1.112, 18.233], [0.409, 7.643, 16.557], [1.763, 6.23, 21.896], [7.013, 6.556, 23.708], [10.429, 10.203, 19.998], [7.011, 5.115, 22.183], [1.762, 3.702, 21.702], [3.896, 0.424, 16.116], [5.265, 3.699, 21.7], [3.511, 10.365, 22.188], [8.645, 9.25, 15.686], [8.761, 8.95, 21.702], [10.025, 8.031, 14.468], [0.013, 6.556, 23.71], [5.26, 0.978, 21.898], [7.012, 1.307, 23.709], [3.7, 5.516, 14.816], [0.192, 6.334, 18.173], [6.617, 6.036, 13.924], [8.761, 2.453, 23.284], [3.513, 3.748, 23.658], [6.901, 7.675, 19.587], [1.764, 7.701, 23.288], [1.762, 0.98, 21.898], [0.011, 1.308, 23.711], [3.514, 6.554, 23.709], [1.772, 1.939, 18.257], [5.421, 2.513, 19.093], [3.636, 4.154, 19.655], [0.012, 10.366, 22.187], [3.512, 5.115, 22.182], [8.622, 8.836, 19.59], [2.023, 7.364, 18.538], [7.034, 6.08, 18.276], [3.574, 6.038, 18.256], [7.237, 4.935, 20.002], [4.757, 7.092, 17.087], [2.576, 4.818, 12.842], [5.263, 7.702, 23.284], [1.762, 2.452, 23.286], [0.011, 8.998, 23.662], [5.142, 8.83, 19.606], [3.394, 9.864, 20.01], [10.407, 2.451, 19.803], [8.762, 0.977, 21.896], [1.595, 8.982, 19.588], [5.26, 8.95, 21.699], [5.164, 6.756, 15.102], [10.29, 7.675, 19.622], [5.263, 6.227, 21.894], [1.705, 4.929, 17.977], [7.009, 8.998, 23.659], [10.27, 1.605, 16.337], [7.012, 3.749, 23.66], [6.946, 10.251, 20.029], [0.009, 3.749, 23.657], [0.012, 5.117, 22.184], [8.762, 7.702, 23.287], [8.763, 6.229, 21.896], [8.351, 2.237, 18.416], [8.878, 3.826, 19.595], [4.877, 3.746, 19.082], [8.48, 1.637, 14.954], [4.714, 8.568, 14.386], [9.313, 9.293, 13.079], [2.561, 3.404, 14.759], [5.051, 0.303, 16.71], [2.938, 4.551, 14.17], [6.652, 9.088, 11.374], [8.584, 10.136, 17.927], [1.031, 9.736, 17.693], [0.971, 9.474, 15.301], [6.249, 1.054, 16.491], [6.876, 5.859, 16.275], [6.313, 5.362, 11.466], [1.979, 1.266, 15.078], [8.428, 7.834, 17.674], [8.52, 9.039, 16.976], [8.917, 5.227, 18.055], [5.338, 4.771, 18.263], [0.882, 8.96, 16.536]]}, "structure_after_r2SCAN": {"cell_angstrom": [10.5, 10.5, 29.0], "elements": "O O O O O O Si O Si Si Si O O O O O Si Si Si O O O O O O Si Si Si O O O Si O O O O Si O O O O Si O O O O Si Si O O Si Si O O Si O O O O O Si Si Si Si O O O Si O O O Si O O Hf O O Hf Hf Hf O O O Hf O O O O Hf O O O Hf O O Hf O O O O Hf O Hf O O Hf O O O O O O Hf Hf Hf O Hf Hf O O O Hf Hf O Hf O O O Hf O Hf O O O O O O O O Hf Hf O O Hf B Pm O O O B B B O O O O O O Pm O B O O B", "tags": "01000110010010111010110110011101111010000110111101110000110000011010101022221112112112212212212122211122122221112211111112221112121121212122221111111111111111111111", "positions_angstrom": [[2.609, 7.785, 8.324], [7.896, 3.356, 11.641], [5.663, 5.964, 8.541], [4.306, 8.141, 6.376], [8.296, 1.01, 6.213], [9.062, 6.551, 14.759], [10.251, 10.577, 12.36], [8.242, 5.737, 7.536], [5.286, 4.387, 8.475], [9.316, 4.234, 11.502], [10.488, 8.053, 6.49], [6.395, 3.799, 7.466], [2.755, 2.558, 11.877], [2.153, 3.563, 5.756], [5.597, 3.604, 9.859], [1.342, 9.918, 9.276], [1.849, 3.951, 11.858], [8.825, 5.439, 6.05], [1.301, 8.301, 9.116], [3.838, 4.085, 7.813], [4.678, 1.019, 10.398], [1.072, 7.641, 13.281], [0.274, 1.742, 6.046], [7.135, 7.983, 11.812], [5.867, 9.833, 12.342], [6.728, 1.001, 6.543], [0.624, 3.317, 6.29], [4.44, 9.547, 13.038], [7.844, 6.789, 9.766], [9.81, 0.426, 10.835], [6.477, 1.127, 8.171], [5.703, 0.238, 9.342], [0.225, 3.842, 12.288], [6.783, 9.828, 10.204], [5.389, 2.797, 12.237], [6.797, 8.0, 7.56], [0.672, 3.55, 9.415], [1.538, 8.068, 5.972], [9.853, 0.628, 8.241], [2.889, 5.972, 6.301], [6.051, 10.086, 6.119], [1.781, 8.456, 12.083], [1.036, 2.001, 9.712], [4.785, 4.361, 5.396], [3.888, 0.624, 13.015], [1.776, 4.391, 10.282], [4.184, 1.745, 11.81], [0.268, 0.596, 9.541], [9.567, 6.902, 5.752], [9.705, 4.013, 9.944], [7.764, 5.583, 14.793], [7.505, 6.5, 11.314], [9.976, 4.324, 5.72], [4.895, 9.647, 8.441], [7.15, 6.618, 8.354], [6.222, 2.207, 5.559], [10.211, 1.308, 13.409], [1.335, 7.781, 10.656], [7.487, 4.775, 5.287], [0.604, 3.731, 7.845], [3.409, 4.463, 6.279], [5.507, 8.925, 7.122], [6.265, 3.812, 5.845], [6.321, 3.788, 11.313], [3.409, 8.614, 12.182], [0.049, 7.833, 8.142], [1.286, 10.02, 12.218], [2.859, 7.511, 6.741], [8.859, 5.761, 11.889], [9.984, 9.557, 6.141], [8.081, 4.016, 14.696], [9.77, 0.587, 6.634], [8.662, 4.083, 21.526], [1.669, 9.334, 21.532], [6.913, 10.747, 22.011], [3.413, 1.688, 23.54], [0.015, 5.345, 19.842], [6.607, 1.49, 18.276], [1.558, 3.836, 19.318], [5.164, 2.835, 23.114], [4.089, 7.453, 19.627], [5.228, 10.365, 17.747], [3.418, 9.379, 23.491], [10.332, 1.48, 18.106], [0.271, 8.01, 16.46], [1.666, 6.612, 21.723], [6.915, 6.938, 23.535], [10.343, 10.58, 19.836], [6.914, 5.497, 22.01], [1.665, 4.084, 21.528], [3.792, 0.742, 15.957], [5.168, 4.081, 21.527], [3.414, 10.747, 22.014], [8.602, 9.658, 15.501], [8.664, 9.332, 21.529], [10.02, 8.228, 14.372], [-0.084, 6.938, 23.537], [5.163, 1.36, 21.725], [6.915, 1.689, 23.536], [3.66, 5.728, 14.854], [0.124, 6.659, 18.03], [6.59, 6.22, 13.827], [8.664, 2.835, 23.111], [3.416, 4.13, 23.485], [6.808, 8.04, 19.485], [1.667, 8.083, 23.115], [1.665, 1.362, 21.724], [-0.086, 1.69, 23.538], [3.416, 6.936, 23.536], [1.688, 2.271, 18.159], [5.302, 2.823, 18.954], [3.547, 4.51, 19.538], [-0.085, 10.748, 22.014], [3.415, 5.497, 22.009], [8.502, 9.201, 19.408], [1.964, 7.727, 18.343], [6.872, 6.454, 18.104], [3.517, 6.372, 18.135], [7.129, 5.32, 19.835], [4.944, 7.362, 17.104], [2.619, 5.013, 12.813], [5.165, 8.084, 23.111], [1.665, 2.834, 23.113], [-0.086, 9.38, 23.489], [5.048, 9.169, 19.432], [3.306, 10.219, 19.84], [10.295, 2.85, 19.64], [8.664, 1.359, 21.723], [1.511, 9.335, 19.407], [5.163, 9.332, 21.526], [5.186, 6.919, 15.047], [10.185, 8.06, 19.409], [5.165, 6.609, 21.721], [1.644, 5.272, 17.841], [6.912, 9.38, 23.486], [10.257, 1.907, 16.188], [6.915, 4.131, 23.487], [6.856, 10.634, 19.855], [-0.088, 4.131, 23.484], [-0.086, 5.499, 22.01], [8.665, 8.084, 23.114], [8.666, 6.611, 21.723], [8.245, 2.619, 18.248], [8.768, 4.223, 19.412], [4.778, 4.062, 18.959], [8.506, 1.827, 14.834], [4.712, 8.75, 14.419], [9.326, 9.378, 12.923], [2.446, 3.65, 14.748], [4.958, 0.629, 16.532], [2.894, 4.77, 14.168], [6.637, 9.192, 11.414], [8.496, 10.527, 17.75], [0.933, 10.101, 17.546], [0.944, 9.777, 15.163], [6.164, 1.377, 16.302], [6.856, 5.971, 16.148], [6.3, 5.406, 11.44], [1.881, 1.525, 14.976], [8.196, 8.252, 17.468], [8.396, 9.44, 16.783], [8.828, 5.637, 17.916], [5.241, 5.073, 18.141], [0.787, 9.315, 16.403]]}, "notes_on_the_results": {"known_limit": "Where our DFT code holds a lanthanide's 4f shell in the core, it uses pslibrary's PAW files with an added f projector. That projector was set by agreement with VASP, so a repeat in VASP isn't wholly independent. "}, "run_times": ["melt and quench of 2 cells with the learned potential PET-MAD, 64 runs (164 atoms): 3,337 to 7,454 s each on 4 vCPUs (AMD EPYC).", "r²SCAN relaxation in our DFT code, 128 runs (164 atoms): 127 to 736 s each on 16 vCPUs (AMD EPYC, Intel Xeon).", "HSE06 single point in our DFT code, 4 runs (164 atoms): 388 to 731 s each on 16 vCPUs (AMD EPYC, Intel Xeon)."]}